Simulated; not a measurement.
{"formula": "Li2Ba3Cd2As4", "space_group": "P-3m1", "property": "band gap", "method": {"name": "HSE06, without phonons or spin–orbit coupling, but for the values that name the coupling", "program": "dft", "known_error": "In our tests on 150 semiconductors to which it gave 1 to 4 eV, HSE06 missed the measured gap by 0.3 eV on average, and was up to about 1 eV too narrow in ionic ones."}, "notes": ["In our tests on 16 gaps under 4 eV, HSE06 with the coupling was 0.2 eV narrower than measured on average, and it can be 1 eV narrower in an ionic crystal."], "values": {"band_gap_eV": 1.0, "gap_type": "indirect, but nearly direct", "valence_top_at": "Γ", "conduction_bottom_at": "A", "least_direct_gap_eV": 1.03, "least_direct_gap_at": "Γ", "band_gap_with_spin_orbit_eV": 0.91}, "structure": {"cell": {"a": 4.563, "c": 16.489}, "sites": [["Li", "2d", "1/3", "2/3", 0.1346], ["Ba", "1a", 0, 0, 0], ["Ba", "2c", 0, 0, 0.2691], ["Cd", "2d", "1/3", "2/3", 0.5605], ["As", "2d", "1/3", "2/3", 0.3902], ["As", "2d", "1/3", "2/3", 0.8658]], "relaxed_in": "r²SCAN+rVV10", "starting_structure": "a calculated one from the Alexandria database"}, "ground_state": {"method": "r²SCAN+rVV10", "program": "dft", "energy_above_hull_meV_per_atom": 28, "band_gap_eV": 0.66, "magnetic_order": "none"}, "notes_on_the_results": {"notes": ["At their nearest, the two edges' k-points lie 0.19 Å⁻¹ apart.", "The gap with spin–orbit coupling is HSE06's, less the 0.09 eV that the coupling takes from the gap in r²SCAN on this structure."]}, "run_times": {"this_property": ["HSE06 single point (11 atoms, 72 k-points): 33 s on 16 vCPUs (Intel Xeon).", "r²SCAN single point, 2 runs (11 atoms): 13 s (36 k-points) and 25 s (192 k-points) on 4 vCPUs (Intel Xeon).", "r²SCAN single point with band energies (11 atoms, 98 k-points, bands at 70 k-points): 9 s on 16 vCPUs (Intel Xeon).", "r²SCAN single point with band energies (11 atoms, 98 k-points, bands at 8 k-points): 11 s on 4 vCPUs (Intel Xeon).", "r²SCAN+SOC single point with band energies (11 atoms, 72 k-points, with a search for the band edges over many further k-points): 16 s on 16 vCPUs (Intel Xeon).", "Together these used 19 vCPU-minutes.", "Of these, the runs added for a study of the band edges with spin–orbit coupling (methods run: r²SCAN, r²SCAN+SOC) used 9.9 vCPU-minutes.", "A calculation may also rest on runs that weren't added for it."]}}